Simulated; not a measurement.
{"what": "The least recoil energy that knocks GeF off a surface, as in sputtering and in the ion step of plasma atomic layer etching", "surface": "bare Ge(100), with buckled dimers (p(2×2)), then modified (added HF: 2 in the cell, or 1.6 per nm²)", "kick": "It's given to the group GeF, led by its Ge, along the outward normal. All its atoms get the same velocity, whereas a real collision usually hits one. Of a recoil of the Ge alone, only 79% would be the motion of the group as a whole, so its threshold could be quite different.", "series": "Other records change the material, its ending, the modifier, its coverage, the kicked atoms or the angle.", "method": "Born–Oppenheimer molecular dynamics in plane-wave PAW DFT, with r²SCAN in VASP, a cutoff of 400 eV and no dipole correction. It has a shifted 2×2 mesh, Gaussian smearing of 0.08 eV, whose free energy it follows, and the PAW files F, Ge and H.", "search": "The kicked atoms are given one common velocity, and the rest start still, at 0 K. Velocity Verlet moves them on VASP's forces, with no thermostat and a time step that keeps each move under about 0.1 Å. As bonds stretch, the electrons are solved again from spin-polarised starts, and a lower state is taken. A trial near the threshold then goes back to about where that state became the lower. The energy that it still gains is added to the outward motion of the kicked atoms and their ligands. A trial ends once the leading atom has turned back, or has come clear, with whatever it carries, by 2.5 Å more than the covalent radii's sum and at least 4 Å, or by 0.8 Å less once it's over the whole slab and pulled by under 0.2 eV/Å. One that does neither in 1.6 ps or 700 steps, or that nears the slab's next image, counts as not leaving. One that is clear counts as leaving if it has energy to spare. That is its kinetic energy along the normal, less the binding that remains and the numerical drift of the total energy, of which a hot molecule, or one with atoms that weren't kicked, is charged only its rise's share. The binding comes from the slab and the fragment calculated apart, each neutral and as it stands. Kicks are tried until one that takes it off and one that doesn't lie within 6%. That assumes that a stronger kick never does less, which can fail where the atom runs into others or can take them with it. Where that seemed likely, a weaker kick was tried too.", "limits": "This is one site and one direction, and counts only the first flight. What leaves is taken to be neutral, and the electrons stay in their lowest state that was found. Their total spin is free to change, which a real flight may be too quick for, and would then cost more. There are no vibrations, which would spread the threshold, and no spin–orbit coupling, which would lower it for a heavy open-shell atom. It isn't the ion energy at which sputtering begins, since an ion passes on only part of its energy, and that has to be turned outwards.", "check_against_measurements": "Three thresholds in r²SCAN were checked against electron-beam damage. A threshold's largest part is the energy to free an atom, which was checked by 24 elements' cohesive energies, without zero-point or spin–orbit terms. In r²SCAN those are a mean of 0.36 eV (6%) off, and the differences between elements 0.51 eV (25%), of which 94% have the right sign. The three thresholds meet the marks that were set beforehand, but those differences miss theirs, of 20%, so a comparison between elemental solids is rough. Ge's own cohesive energy is 3.89 eV, 0.8% over its sublimation enthalpy at 298 K (CODATA, 1989). Its bonds to other elements weren't checked.", "slab": "F₂Ge₅₆H₁₈, over 128 Å². The slab was cut from the bulk crystal, with 7 atomic layers and an H-capped back. The lowest 2 layers and their H are held. Of the surface before its modification: The p(2×2) buckling stands in for the real face's closely related c(4×2). The modified layer is the lowest, in r²SCAN+rVV10 in our DFT code, of those that learned potentials proposed after 5,305 trial structures. A plasma leaves a layer that is less ordered, and often thicker. Its lattice is r²SCAN+rVV10's, from our DFT code. Its free atoms were relaxed in r²SCAN in VASP, to a largest force of 0.03 eV/Å.", "threshold_in_r²SCAN": {"eV": 6.41, "between_eV": [6.328, 6.676], "found": "where the spare energy vanishes, by interpolation", "the_Ge_leaves_just_above_it_as": "GeF", "ratio_to_the_frozen_removal_energy": 1.3, "note": "After a kick of 6.328 eV, GeF comes clear, but too slowly along the normal to get away. It then still has 0.6 eV of sideways motion, and wasn't followed further, so it might bounce off, and a kick under this threshold remove it in the end."}, "the_kicked_atoms": {"about": "In r²SCAN, before the kick. Bonds are judged by distance, up to 1.25 times the covalent radii's sum, but none is counted between a compound's cations, and only one for an H on a non-metal. Bader's charges scatter by about 0.1 e between like atoms, and divide a bond between the host's own atoms unreliably.", "kicked_mass_Da": 91.6, "depth_of_the_Ge_under_the_highest_atom_Å": 1.68, "bonds_to_the_rest_Å": {"Ge–Ge": [2.46, 2.46, 2.5]}, "bonds_within_the_group_Å": {"Ge–F": [1.78]}, "Bader_charges_e": {"the_kicked_Ge": 0.63, "the_whole_group": -0.05, "mean_of_the_atoms_that_hold_it": {"Ge": 0.06}}, "the_slab's_gap_on_these_k_points_eV": 0.79}, "frozen_removal_energy": {"about": "The energy to take the kicked atoms far away with every atom frozen, theirs and the slab's, as single points on the r²SCAN structure. The slab and the free atoms are each neutral, and each the lowest that a few starting spins led to. The other methods start from r²SCAN's electronic states, and only rVV10 has long-range dispersion. Nothing relaxes, so it's more than a desorption energy.", "eV": {"r²SCAN": 4.95, "r²SCAN+rVV10": 5.09, "PBEsol": 4.85, "RPBE": 3.94, "HSE06": 5.07}, "the_methods": "agree that it costs energy", "spread_eV": 1.16, "spread_%_of_r²SCAN's": 23.4, "moments_in_r²SCAN_μB": {"free GeF": 1, "the slab that is left": 1.0}}, "trials_in_r²SCAN": [{"kick_eV": 6.328, "outcome": "GeF comes clear, but would fall back", "after_fs": 345, "steps_calculated": 230, "highest_rise_of_the_group's_centre_Å": 4.94, "kinetic_energy_along_the_normal_eV": 0.08, "binding_that_remains_eV": 0.18, "spare_eV": -0.11, "gained_by_changes_of_spin_state_eV": 0.01, "drift_of_the_total_energy_%_of_the_kick": 1.1}, {"kick_eV": 6.676, "outcome": "GeF leaves", "after_fs": 234, "steps_calculated": 156, "highest_rise_of_the_group's_centre_Å": 4.68, "kinetic_energy_along_the_normal_eV": 0.65, "binding_that_remains_eV": 0.19, "spare_eV": 0.35, "gained_by_changes_of_spin_state_eV": 0.01, "drift_of_the_total_energy_%_of_the_kick": 1.5}, {"kick_eV": 7.231, "outcome": "GeF leaves", "after_fs": 181, "steps_calculated": 121, "highest_rise_of_the_group's_centre_Å": 4.41, "kinetic_energy_along_the_normal_eV": 1.34, "binding_that_remains_eV": 0.25, "spare_eV": 0.97, "gained_by_changes_of_spin_state_eV": 0.01, "drift_of_the_total_energy_%_of_the_kick": 1.6}], "the_slowest_flight_that_left": {"about": "In r²SCAN, after the kick of 6.676 eV. The rise, the kinetic energy and the pull are along the normal, for the centre of mass of the kicked atoms with any ligands that hung on them, less any that have broken away. Their moment is that within the PAW spheres, which hold only part of it.", "columns": ["fs", "rise_Å", "kinetic_energy_eV", "the_cell's_potential_energy_eV", "pull_back_eV_per_Å", "moment_μB"], "rows": [[14.8, 0.54, 5.86, 0.8, 2.65, 0.0], [29.8, 1.03, 4.35, 2.18, 3.14, 0.0], [47.8, 1.54, 3.26, 3.16, 1.64, 0.0], [67.3, 2.02, 2.63, 3.58, 1.15, 0.02], [89.8, 2.52, 2.07, 3.87, 1.1, 0.01], [115.3, 3.02, 1.55, 4.29, 0.98, 0.01], [145.3, 3.52, 1.11, 4.74, 0.71, 0.2], [179.8, 4.01, 0.84, 5.1, 0.37, 0.28], [220.3, 4.52, 0.68, 5.29, 0.23, 0.34]], "hardest_pull_eV_per_Å": 3.23, "at_a_rise_of_Å": 0.89, "as_GeF_comes_clear": {"angle_from_the_normal_deg": 36, "kinetic_energy_of_its_sideways_motion_eV": 0.34, "kinetic_energy_of_its_rotation_and_vibration_eV": 0.06, "kinetic_energy_of_the_slab_eV": 0.41, "largest_move_of_an_atom_of_the_slab_Å": 1.35}}, "tests_of_the_method": {"The frozen removal energy in r²SCAN on a Γ-centred 3×3 mesh": {"eV": 4.93, "difference_eV": -0.02, "difference_%": -0.5}}, "structure": {"about": "In Å, with atoms counted from 0.", "cell": [[11.313, 0.0, 0.0], [0.0, 11.313, 0.0], [0.0, 0.0, 24.8]], "symbols": ["Ge", "Ge", "Ge", "Ge", "Ge", "Ge", "Ge", "Ge", "Ge", "Ge", "Ge", "Ge", "Ge", "Ge", "Ge", "Ge", "H", "H", "H", "H", "H", "H", "H", "H", "H", "H", "H", "H", "H", "H", "H", "H", "Ge", "Ge", "Ge", "Ge", "Ge", "Ge", "Ge", "Ge", "Ge", "Ge", "Ge", "Ge", "Ge", "Ge", "Ge", "Ge", "Ge", "Ge", "Ge", "Ge", "Ge", "Ge", "Ge", "Ge", "Ge", "Ge", "Ge", "Ge", "Ge", "Ge", "Ge", "Ge", "Ge", "Ge", "Ge", "Ge", "Ge", "Ge", "Ge", "Ge", "H", "F", "H", "F"], "positions": [[8.485, 5.657, 2.938], [0.0, 8.485, 2.938], [8.485, 0.0, 2.938], [0.0, 2.828, 2.938], [2.828, 5.657, 2.938], [5.657, 8.485, 2.938], [2.828, 0.0, 2.938], [5.657, 2.828, 2.938], [9.899, 4.243, 4.352], [1.414, 7.071, 4.352], [9.899, 9.899, 4.352], [1.414, 1.414, 4.352], [4.243, 4.243, 4.352], [7.071, 7.071, 4.352], [4.243, 9.899, 4.352], [7.071, 1.414, 4.352], [7.63, 4.815, 2.007], [9.34, 6.498, 2.007], [0.842, 9.34, 2.007], [10.472, 7.63, 2.007], [7.648, 10.459, 2.0], [9.322, 0.855, 2.0], [10.459, 1.992, 2.0], [0.855, 3.665, 2.0], [1.992, 4.802, 2.0], [3.665, 6.511, 2.0], [4.802, 7.648, 2.0], [6.511, 9.322, 2.0], [1.974, 10.472, 2.007], [3.683, 0.842, 2.007], [4.815, 1.974, 2.007], [6.498, 3.683, 2.007], [0.01, 5.643, 5.765], [2.858, 8.46, 5.764], [11.296, 0.017, 5.767], [2.799, 2.853, 5.764], [5.647, 5.67, 5.765], [8.45, 8.521, 5.767], [5.675, 11.296, 5.767], [8.52, 2.793, 5.767], [1.394, 4.24, 7.257], [4.263, 7.074, 7.257], [1.424, 9.895, 7.101], [4.233, 1.419, 7.101], [7.081, 4.227, 7.102], [9.889, 7.087, 7.102], [7.072, 9.921, 7.279], [9.899, 1.393, 7.279], [2.828, 5.657, 8.687], [5.67, 8.478, 8.735], [2.829, 0.0, 8.484], [5.682, 2.804, 8.482], [8.485, 5.657, 8.502], [11.288, 8.51, 8.481], [8.485, 0.0, 8.773], [-0.013, 2.836, 8.735], [4.304, 4.191, 10.034], [7.239, 7.121, 10.11], [4.195, 9.979, 10.039], [7.065, 1.564, 10.085], [9.731, 4.192, 10.11], [1.351, 7.122, 10.032], [9.905, 9.75, 10.085], [1.462, 1.334, 10.039], [6.44, 4.964, 10.916], [8.909, 8.106, 11.726], [5.211, 0.504, 11.293], [8.061, 3.208, 11.726], [10.53, 6.349, 10.916], [2.244, 9.073, 11.239], [0.446, 10.81, 11.293], [3.413, 2.24, 11.24], [5.5, 0.149, 12.765], [3.022, 2.692, 12.915], [0.158, 11.165, 12.765], [2.634, 8.613, 12.912]], "held_atoms": [0, 1, 2, 3, 4, 5, 6, 7, 8, 9, 10, 11, 12, 13, 14, 15, 16, 17, 18, 19, 20, 21, 22, 23, 24, 25, 26, 27, 28, 29, 30, 31], "kicked_atoms": [69, 75], "direction_of_the_kick": [0, 0, 1], "moves_of_over_0.2_Å_by_the_end_of_the_trial_at_6.676_eV": {"Ge 43": [-0.11, -0.1, 0.15], "Ge 45": [0.08, 0.08, 0.18], "Ge 50": [-0.15, -0.15, 0.28], "Ge 53": [0.1, 0.02, 0.4], "Ge 55": [0.07, -0.14, 0.19], "Ge 58": [-0.19, -0.33, 0.16], "Ge 61": [0.56, 0.42, 0.41], "Ge 62": [0.25, 0.29, 0.35], "Ge 63": [-0.17, -0.22, 0.33], "Ge 65": [0.13, -0.1, -0.21], "Ge 66": [-0.16, -0.15, 0.02], "Ge 68": [0.4, 0.14, -0.04], "Ge 69": [-0.22, 0.5, 4.88], "Ge 70": [-0.12, 0.19, 0.96], "H 74": [-0.91, 0.97, -0.22], "F 75": [-2.08, 1.62, 3.88]}}, "run_times": ["r²SCAN relaxation in VASP (76 atoms): 850 s on 32 vCPUs (AMD EPYC).", "single point in VASP (r²SCAN), 7 runs (74 to 76 atoms): 114 to 1,003 s each on 32 vCPUs (AMD EPYC, Intel Xeon).", "single points of a free atom or molecule in VASP, in several spin states (r²SCAN), 4 runs (2 atoms): 38 to 205 s each on 16 vCPUs (AMD EPYC, Intel Xeon).", "a leg of a r²SCAN trajectory in VASP, 12 runs (76 atoms): 766 to 4,928 s each on 32 vCPUs (AMD EPYC, Intel Xeon).", "single points in VASP (r²SCAN, r²SCAN+rVV10, PBEsol, RPBE), 2 runs (74 to 76 atoms): 120 to 495 s each on 32 vCPUs (AMD EPYC, Intel Xeon).", "single points of a free atom or molecule in VASP, in several spin states (r²SCAN, r²SCAN+rVV10, PBEsol, RPBE) (2 atoms): 89 s on 16 vCPUs (AMD EPYC).", "r²SCAN single point in VASP, with Bader's charges by critic2 (76 atoms): 98 s on 32 vCPUs (Intel Xeon).", "single points in VASP (r²SCAN, HSE06), 2 runs (74 to 76 atoms): 873 to 1,491 s each on 32 vCPUs (Intel Xeon).", "single points of a free atom or molecule in VASP, in several spin states (r²SCAN, HSE06) (2 atoms): 81 s on 16 vCPUs (AMD EPYC)."]}